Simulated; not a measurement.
{"formula": "YAg2SbSe4", "space_group": "P2/m", "property": "dielectric response", "method": {"name": "r²SCAN perturbation theory, at 0 K", "program": "dft", "known_error": "In our tests against measurements, in r²SCAN, electronic permittivities over 5, in transition metals' compounds, were typically 16% too high (12 crystals), and static ones over 40 were from 6 to 130% too high, the largest worst (8, mostly measured at room temperature)."}, "notes": ["The indices and the reflectance, at normal incidence, hold well below the gap and above the vibrations, and the polarisability is by Clausius and Mossotti's relation. A single permittivity is a mean over directions, and the single index and the reflectance follow from the mean electronic permittivity. The principal indices are listed lowest first, and the birefringence is their spread.", "Tensors have x along a and y in the plane of a and b, and a Born tensor is that of the atom at its site's listed position, with a row for each direction of the field. An element's sites are numbered in the structure's order.", "The listed frequencies are harmonic, at Γ and transverse, with each degenerate set given once. Stability away from Γ wasn't calculated.", "The values leave out spin–orbit coupling.", "The remaining notes are on the crystal's structure and ground state.", "r²SCAN puts Cu's and Ag's filled d levels too high, so such a compound's gap is typically 0.6 to 1.1 eV too narrow, and can close."], "caution": "Some of these results are doubtful; see the notes after them.", "values": {"static_permittivity": 107, "electronic_permittivity": 14.4, "ionic_permittivity": 93.0, "refractive_index": 3.8, "principal_refractive_indices": [3.484, 3.922, 3.976], "birefringence": 0.492, "reflectance_below_the_gap": 0.34, "electronic_polarisability_Å3_per_formula_unit": 37.5, "static_permittivity_tensor": [[55.8, 0, -26.0], [0, 200, 0], [-26.0, 0, 66.3]], "electronic_permittivity_tensor": [[12.4, 0, -0.9], [0, 15.8, 0], [-0.9, 0, 15.1]], "born_charges_e": [{"site": "Ag1", "mean": 2.23, "tensor": [[2.18, 0, 0.06], [0, 1.97, 0], [0.11, 0, 2.54]]}, {"site": "Ag2", "mean": 1.68, "tensor": [[2.15, 0, 0.13], [0, 1.71, 0], [0.06, 0, 1.17]]}, {"site": "Y", "mean": 3.65, "tensor": [[1.87, 0, -0.78], [0, 4.02, 0], [-0.59, 0, 5.08]]}, {"site": "Sb", "mean": 5.71, "tensor": [[4.01, 0, -1.2], [0, 7.56, 0], [-1.25, 0, 5.56]]}, {"site": "Se1", "mean": -3.12, "tensor": [[-2.9, 0, 1.21], [0, -2.89, 0], [0.9, 0, -3.57]]}, {"site": "Se2", "mean": -3.52, "tensor": [[-2.2, 0, -0.32], [0, -4.75, 0], [-0.07, 0, -3.6]]}], "infrared_active_frequencies_cm-1": [31, 37, 42, 43, 51, 58, 66, 73, 87, 96, 109, 138, 147, 177, 189], "permittivity_that_each_adds": [0.47, 56.9, 1.01, 15.9, 0.68, 1.99, 0.27, 3.78, 1.84, 6.39, 0.85, 0.63, 1.53, 0.56, 0.29], "other_optical_frequencies_cm-1": [115, 120, 122, 123, 150, 170], "highest_polar_longitudinal_frequency_cm-1": 202}, "structure": {"cell": {"a": 6.921, "b": 4.123, "c": 7.187, "beta": 110.49}, "sites": [["Ag", "1a", 0, 0, 0], ["Ag", "1f", 0, 0.5, 0.5], ["Y", "1e", 0.5, 0.5, 0], ["Sb", "1g", 0.5, 0, 0.5], ["Se", "2m", 0.2535, 0, 0.7499], ["Se", "2n", 0.2481, 0.5, 0.2471]], "relaxed_in": "r²SCAN", "starting_structure": "a calculated one from the Alexandria database"}, "ground_state": {"method": "r²SCAN", "program": "dft", "energy_above_hull_meV_per_atom": 39, "magnetic_order": "none"}, "notes_on_the_results": {"notes": ["The least direct gap is only 0.84 eV in r²SCAN, whose gaps are usually too narrow, so the electronic permittivity and the figures that grow with it may be too large. In our tests r²SCAN's ε∞ was 7% above measurement in GaAs, but 29% in Cu₂O, whose band edge has d states.", "Of the 93.0 that the ions add to the mean permittivity, 56.9 comes from the vibration at 37 cm⁻¹ (kinetic energy 43% Sb, 37% Se and 16% Ag) and 15.9 from that at 43 cm⁻¹ (54% Ag, 23% Se and 15% Y). The lowest vibration that adds 0.1 or more is at 31 cm⁻¹ (63% Ag and 18% Se), and adds 0.47. The polar vibrations' mean frequency, weighted by what each adds and taken over inverse squares, is 41 cm⁻¹.", "The lowest optical vibration's kinetic energy is 63% Ag and 18% Se, and the highest one's 58% Y, 25% Se and 15% Sb.", "With so narrow a gap the electronic permittivity can be far off.", "The structure's symmetry forbids piezoelectricity."]}, "run_times": {"this_property": ["r²SCAN DFPT Γ-point phonons, permittivity and Born charges with their ground state (8 atoms, 120 k-points, 350-point k-mesh for the density and further k-points of its own for the field's response): 3.6 min on 16 vCPUs (Intel Xeon).", "r²SCAN DFPT Γ-point phonons with their ground state (8 atoms, 432 k-points): 2.9 min on 16 vCPUs (Intel Xeon).", "Together these used 1.7 vCPU-hours."]}}